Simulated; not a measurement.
{"title": "P (adatom) + Si (top layer) → P (top layer) + Si (adatom), on Si₀.₇₅Ge₀.₂₅(001)-2×1, strained to the lattice of Si (−1.0%), with its path", "sort": "an adatom's exchange into the top layer", "process": "epitaxy on Si₀.₇₅Ge₀.₂₅ from the vapour, or its doping, pretreatment or contamination", "equation": "P (adatom) + Si (top layer) → P (top layer) + Si (adatom)", "surface": "Si₀.₇₅Ge₀.₂₅(001)-2×1, strained to the lattice of Si (−1.0%): rows of dimers, eight to a cell. It is clean. Before the step it holds one adatom, in the lowest place that was found outside the top layer. The displaced atom ends wherever the lowest path that was found leaves it, which needn't be its own lowest place.", "series": [{"series": "an adatom's exchange into the top layer, as the crystal changes (dopant: P; face: (001)-2×1; cover: none; strain: that of growth on Si)", "what_changes": "the crystal", "here": "Si₀.₇₅Ge₀.₂₅"}, {"series": "an adatom's exchange into the top layer, as the dopant changes (crystal: Si₀.₇₅Ge₀.₂₅; face: (001)-2×1; cover: none; strain: that of growth on Si)", "what_changes": "the dopant", "here": "P"}], "method": {"slab": "The slab has 7 atomic layers, and was built, before its strain, at the weighted mean of the r²SCAN+rVV10 lattice constants of Si and Ge. Its atoms are in one fixed random arrangement, apart from the site's, and other arrangements would give other values. Its lowest two layers are held, as is the underside's ending of H. The top's reconstruction and cover were chosen, and weren't tested against others. For this record DFT relaxed all but the 64 held atoms of the slab's 145 (Ge₂₇Si₈₅PH₃₂), in a periodic cell of 15.37 by 15.37 Å at 90° (2.36 nm²) that is 25 Å high.", "dft": "Plane-wave PAW DFT in our DFT code, with a cutoff of 510 eV (around which the plane waves fade out), the single k-point (0.25, 0.25), Gaussian smearing of 0.02 eV and a dipole correction. Structures were converged on r²SCAN+rVV10's own forces, to 0.03 eV/Å unless a doubt says otherwise, by our optimiser, in which a learned potential only chooses the next point. Each energy is then a single point with a search for lower electronic states, magnetic ones included. The values in HSE06-D3(BJ), rev-vdW-DF2 and RPBE are such single points on r²SCAN+rVV10's structures, and not those methods' own minima or saddles. RPBE has no dispersion term, so can put a state that dispersion binds, as it does a large adsorbed molecule, far too high.", "search": "Paths were searched with the potential PET-MAD (PET-MAD-S 1.6, learned from r²SCAN without spin), with D3(BJ) added. It relaxed 32 chains of images to 8 given ends, and found 29 paths, repeats included. 7 of the lowest paths were then tried in DFT. The record gives one that runs downhill from the gas if there is one, and otherwise the lowest, preferring those without side reactions. Each saddle has a negative curvature in DFT, and was followed down on both sides. A lower path, or another reaction altogether, may exist. For the product, DFT also began from a like step's form, with this step's elements put in and relaxed on a learned potential.", "zero_point_terms": "They are harmonic, from the vibrations of 6 atoms at and around the reacting bonds, with all the others held. Each is for r²SCAN+rVV10's own states, and needn't suit a method whose value is between others. ", "warnings": "The optimiser's points go through the program's interface for dynamics, which can warn of a trajectory's energy whenever the search jumps to an unrelated structure. A real change of electronic state at a given structure shows against its single point, and is then listed as a doubt."}, "known_errors": ["This sort of step hasn't been checked against measurements. Where 17 of our saddles' energies from the gas were set against experiments, mostly for small molecules on silicon and metals, r²SCAN+rVV10 was off by 0.38 eV on average (70% of their mean size), and too low in 16. On the same structures the error was 0.30 eV (55%) in rev-vdW-DF2, 0.28 eV (51%) in RPBE.", "In 94 random steps of this kind, a second search with two to four times the tries found a path more than 0.1 eV lower, or one with no barrier, in 6, where barriers averaged 1.0 eV. Six slower ones hadn't ended, and neither search can find a mechanism that wasn't among its routes.", "On our structures, mostly of non-metals, VASP's single points repeated 133 of r²SCAN+rVV10's barriers to 0.008 eV on average (1% of their mean size), and 159 reaction energies to 0.012 eV (1%). A finer k-mesh moved such values by under 0.01 eV on average (under 1%), and by 0.17 eV at most.", "Energies are electronic ones, extrapolated to no smearing, with no zero-point, thermal or entropy terms and no spin–orbit coupling. They hold for this slab and coverage, and the slab's size wasn't varied for this case."], "doubts": ["Some of these results are doubtful; see the notes after them."], "reacting_bonds": {"site_and_mechanism": "the P adatom takes a top Si atom's place, and pushes it out onto the surface"}, "outcome": "Two saddles were found on the path.", "values": [{"quantity": "barrier", "definition": "The energy of saddle 2 less that of the surface before the step. It's the path's largest rise from a minimum to a later saddle. In RPBE, another of the path's saddles or minima gives a larger value, which is the one given.", "eV": {"r²SCAN+rVV10": 1.22, "HSE06-D3(BJ)": 1.18, "rev-vdW-DF2": 0.95, "RPBE": 1.06}, "agreement": "The slab's 3 methods with dispersion span 0.27 eV, or 22% of r²SCAN+rVV10's value.", "zero_point_term_to_add_eV": {"r²SCAN+rVV10": -0.03}}, {"quantity": "reverse barrier", "definition": "The energy of saddle 2 less that of the path's end. It's the largest such rise on the way back from the path's end. In RPBE, another of the path's saddles or minima gives a larger value, which is the one given.", "eV": {"r²SCAN+rVV10": 1.0, "HSE06-D3(BJ)": 0.82, "rev-vdW-DF2": 0.87, "RPBE": 0.95}, "agreement": "The slab's 3 methods with dispersion span 0.18 eV, or 18% of r²SCAN+rVV10's value.", "zero_point_term_to_add_eV": {"r²SCAN+rVV10": -0.03}}, {"quantity": "reaction energy", "definition": "The energy of the path's end less that of the surface before the step. It's negative where the step releases energy. The product is the minimum in which this path ends, and may not be the lowest.", "eV": {"r²SCAN+rVV10": 0.22, "HSE06-D3(BJ)": 0.36, "rev-vdW-DF2": 0.08, "RPBE": 0.11}, "agreement": "The slab's 3 methods with dispersion agree on the sign, and span 0.28 eV, or 127% of r²SCAN+rVV10's value. RPBE, without dispersion, has the same sign as r²SCAN+rVV10.", "zero_point_term_to_add_eV": {"r²SCAN+rVV10": -0.01}}, {"quantity": "reaction energy to the lowest product found", "definition": "The same equation's energy, to the lowest product found, which DFT relaxed from a form that this or a like step had reached. This case's series take this value. In it Si8 is bonded to Si11, Ge7 and Ge23; P145 is bonded to Si24, Si20 and Ge7. It's the lower of the two in r²SCAN+rVV10, but in rev-vdW-DF2 and RPBE the product of the plain reaction energy lies lower.", "eV": {"r²SCAN+rVV10": 0.1, "HSE06-D3(BJ)": 0.12, "rev-vdW-DF2": 0.13, "RPBE": 0.19}, "agreement": "The slab's 3 methods with dispersion agree on the sign, and span 0.03 eV. RPBE, without dispersion, has the same sign as r²SCAN+rVV10."}], "rate_constants": {"about": "log₁₀ of rates in s⁻¹ over one saddle at one site, by harmonic transition-state theory. Each takes its method's energies, and r²SCAN+rVV10's quantum vibrations of the atoms that the zero-point terms cover, with those under 50 cm⁻¹ raised to that. The spread is that of the methods with dispersion. It isn't the whole error, since tunnelling, other paths, anharmonic motion and the other atoms' entropy are left out. None is given where a barrier is too low for the theory, or from a molecule that the method binds by under 3kT. They haven't been checked against measurements, and aren't rates of growth or etching.", "tables": [{"of": "From the surface before the step over saddle 2. In RPBE another saddle or minimum gives a larger rise, so there the step is probably slower.", "rates": [{"celsius": 400, "log10_per_second": {"r²SCAN+rVV10": 4.4, "HSE06-D3(BJ)": 4.7, "rev-vdW-DF2": 6.5, "RPBE": 6.1}, "spread_in_decades": 2.1}, {"celsius": 600, "log10_per_second": {"r²SCAN+rVV10": 6.5, "HSE06-D3(BJ)": 6.7, "rev-vdW-DF2": 8.1, "RPBE": 7.8}, "spread_in_decades": 1.6}, {"celsius": 800, "log10_per_second": {"r²SCAN+rVV10": 7.8, "HSE06-D3(BJ)": 8.0, "rev-vdW-DF2": 9.1, "RPBE": 8.9}, "spread_in_decades": 1.3}, {"celsius": 1000, "log10_per_second": {"r²SCAN+rVV10": 8.7, "HSE06-D3(BJ)": 8.9, "rev-vdW-DF2": 9.8, "RPBE": 9.6}, "spread_in_decades": 1.1}]}, {"of": "Backwards from the path's end over saddle 2. In RPBE another saddle or minimum gives a larger rise, so there the step is probably slower. ", "rates": [{"celsius": 400, "log10_per_second": {"r²SCAN+rVV10": 6.0, "HSE06-D3(BJ)": 7.3, "rev-vdW-DF2": 7.0, "RPBE": 6.8}, "spread_in_decades": 1.3}, {"celsius": 600, "log10_per_second": {"r²SCAN+rVV10": 7.7, "HSE06-D3(BJ)": 8.7, "rev-vdW-DF2": 8.5, "RPBE": 8.4}, "spread_in_decades": 1.0}, {"celsius": 800, "log10_per_second": {"r²SCAN+rVV10": 8.8, "HSE06-D3(BJ)": 9.6, "rev-vdW-DF2": 9.4, "RPBE": 9.3}, "spread_in_decades": 0.8}, {"celsius": 1000, "log10_per_second": {"r²SCAN+rVV10": 9.5, "HSE06-D3(BJ)": 10.2, "rev-vdW-DF2": 10.1, "RPBE": 10.0}, "spread_in_decades": 0.7}]}]}, "notes": ["HSE06-D3(BJ)'s values are less sure, since the program warned of the surface before the step, saddle 1, saddle 2 and the path's end (dispersion reference change, gap may close)."], "states": {"about": "All of these are r²SCAN+rVV10's, unless a key names another method. An atom's number is its place in the cell, and a bonded neighbour is any atom within about 1.3 times the sum of the covalent radii, which at a saddle can be a mere contact. Energies count from the surface before the step, with any arriving gas far away. An imaginary wavenumber is from DFT's curvature along a direction that the optimiser's model gave, so its size is a lower limit. Bader's charges are left out where their basins were doubtful, and on a slab with covalent bonds between like atoms, where their signs can mislead. Löwdin's are on another scale, and are too positive by the electrons that their orbitals miss, as their mean shows. Atoms' moments are Hirshfeld's. A slab's gap and edges are those of the whole thin slab at its k-points, surface states and underside included, so they aren't the material's own. Those points omit Γ, so they can overstate even the slab's gap, and serve only to compare states. The dipole is the whole cell's, and is positive where its positive end is on top.", "in_order": [{"state": "the surface before the step", "is": "a minimum", "energy_eV": 0.0, "bonded_neighbours_Å": {"Si8": "P145 2.31, Si24 2.40, Si20 2.42, Ge7 2.46", "P145": "Si4 2.25, Si20 2.27, Si8 2.31"}, "loewdin_charges_e": {"Si8": 0.21, "P145": -0.07, "mean of all atoms": 0.04}, "moments_muB": {"cell": 1.0, "Si3": 0.54}, "gap_eV": {"r²SCAN+rVV10": 0.62, "HSE06-D3(BJ)": 0.97}, "band_edges_from_the_vacuum_eV": {"r²SCAN+rVV10": {"highest_filled": -5.22, "lowest_empty": -4.6}, "HSE06-D3(BJ)": {"highest_filled": -5.35, "lowest_empty": -4.38}}, "dipole_e_Å": -0.26}, {"state": "the path's start", "is": "a minimum", "energy_eV": 0.0}, {"state": "saddle 1", "is": "a saddle", "energy_eV": 1.18, "imaginary_wavenumber_per_cm": 103, "bonded_neighbours_Å": {"Si8": "P145 2.13, Ge7 2.38, Si24 2.38", "P145": "Si8 2.13, Si20 2.28"}, "loewdin_charges_e": {"Si8": 0.34, "P145": -0.09, "mean of all atoms": 0.04}, "moments_muB": {"cell": 1.0, "P145": 0.28, "Si8": 0.15}, "gap_eV": {"r²SCAN+rVV10": 0.41, "HSE06-D3(BJ)": 0.73}, "dipole_e_Å": -0.27, "other_bonds_since_the_reactants": "Si4–P145 and Si8–Si20 parted"}, {"state": "intermediate 1", "is": "a minimum", "energy_eV": 0.8, "other_bonds_since_the_reactants": "Si8–Ge23 and Si24–P145 formed, and Si4–P145, Si8–Si20 and Si8–Si24 parted"}, {"state": "saddle 2", "is": "a saddle", "energy_eV": 1.22, "imaginary_wavenumber_per_cm": 139, "bonded_neighbours_Å": {"Si8": "P145 2.26, Ge7 2.43, Si12 2.84", "P145": "Si8 2.26, Si24 2.27, Si20 2.30"}, "loewdin_charges_e": {"Si8": 0.22, "P145": -0.1, "mean of all atoms": 0.04}, "moments_muB": {"cell": 1.0, "Si11": 0.19, "Si8": 0.15, "P145": 0.14}, "gap_eV": {"r²SCAN+rVV10": 0.2, "HSE06-D3(BJ)": 0.41}, "dipole_e_Å": -0.22, "other_bonds_since_the_reactants": "Si8–Si12 and Si24–P145 formed, and Si4–P145, Si8–Si20 and Si8–Si24 parted"}, {"state": "the path's end", "is": "a minimum", "energy_eV": 0.22, "bonded_neighbours_Å": {"Si8": "Si11 2.29, Si12 2.34, Ge7 2.73", "P145": "Si24 2.25, Si20 2.29, Ge7 2.42"}, "loewdin_charges_e": {"Si8": 0.16, "P145": -0.15, "mean of all atoms": 0.04}, "moments_muB": {"cell": 1.0, "Ge7": 0.24, "Si12": 0.11}, "gap_eV": {"r²SCAN+rVV10": 0.33, "HSE06-D3(BJ)": 0.57}, "dipole_e_Å": -0.24, "other_bonds_since_the_reactants": "Ge7–P145, Si8–Si11, Si8–Si12 and Si24–P145 formed, and Si4–P145, Si8–Si20, Si8–Si24 and Si8–P145 parted"}]}, "structures": {"about": "Positions in Å of the reacting groups and the atoms that hold them, with the vacuum along +z. The slab is periodic in its plane, so two bonded atoms may be printed a cell apart. The minima and saddles are r²SCAN+rVV10's.", "the path's start": "Si4 10.58 0.19 14.99; Ge7 8.17 3.84 15.69; Si8 10.53 3.69 15.03; Si11 8.72 7.70 14.72; Si12 10.93 7.65 15.41; Si20 11.50 1.99 13.61; Si24 11.41 5.71 14.07; P145 11.73 1.91 15.87", "saddle 1": "Si4 10.94 -0.01 15.41; Ge7 7.89 3.92 15.70; Si8 10.21 4.21 15.24; Si11 8.73 7.74 14.71; Si12 10.94 7.72 15.44; Si20 11.51 1.77 13.92; Si24 11.33 5.89 13.98; P145 12.19 3.44 15.31", "saddle 2": "Si4 10.95 0.08 15.44; Ge7 8.29 3.88 15.45; Si8 10.12 5.09 16.50; Si11 8.72 7.71 14.75; Si12 10.95 7.58 15.43; Si20 11.38 1.88 13.91; Si24 11.42 5.75 13.90; P145 11.40 3.84 15.12", "the path's end": "Si4 10.93 0.08 15.32; Ge7 8.78 4.10 15.46; Si8 9.33 6.50 16.63; Si11 8.32 7.74 15.00; Si12 10.89 7.46 15.17; Si20 11.40 1.95 13.90; Si24 11.47 5.60 13.85; P145 11.17 3.82 15.20"}, "notes_on_the_results": {"doubts": ["The program warned of the lowest product in HSE06-D3(BJ) (dispersion reference change)."]}, "run_times": ["relaxations with the learned potential PET-MAD and D3(BJ), 5 runs (145 atoms): 68 to 460 s each on 8 vCPUs (AMD EPYC, Intel Xeon).", "r²SCAN+rVV10 relaxation in our DFT code, with the learned potential PET-MAD choosing the steps, 12 runs (145 atoms): 229 to 2,214 s each on 16 vCPUs (AMD EPYC, AMD EPYC 9755, Intel Xeon).", "r²SCAN+rVV10 single point in our DFT code, with a search for lower electronic states, 17 runs (145 atoms): 121 to 843 s each on 16 vCPUs (AMD EPYC, AMD EPYC 9755, Intel Xeon, Intel Xeon 6975P-C).", "search for the step's paths with the learned potential PET-MAD and D3(BJ) (145 atoms): 6,889 s on 16 vCPUs (AMD EPYC).", "r²SCAN+rVV10 search for saddles and their ends in our DFT code, with the learned potential PET-MAD choosing the steps (145 atoms): 14,980 s on 16 vCPUs (AMD EPYC).", "rev-vdW-DF2 single point in our DFT code, with a search for lower electronic states, 2 runs (145 atoms): 155 to 209 s each on 16 vCPUs (AMD EPYC, AMD EPYC 9755).", "RPBE single point in our DFT code, with a search for lower electronic states, 2 runs (145 atoms): 123 to 234 s each on 16 vCPUs (AMD EPYC, AMD EPYC 9755).", "HSE06-D3(BJ) single point in our DFT code, with a search for lower electronic states (145 atoms): 25 s on one H100.", "HSE06-D3(BJ) single point in our DFT code, with a search for lower electronic states (145 atoms): 22 s on one H200.", "rev-vdW-DF2 single points on 3 structures in our DFT code, with a search for lower electronic states (145 atoms): 695 s on 16 vCPUs (AMD EPYC).", "RPBE single points on 3 structures in our DFT code, with a search for lower electronic states (145 atoms): 497 s on 16 vCPUs (AMD EPYC).", "HSE06-D3(BJ) single points on 3 structures in our DFT code, with a search for lower electronic states (145 atoms): 70 s on one H200.", "r²SCAN+rVV10 force constants by finite differences in our DFT code, 4 runs (145 atoms): 1,712 to 1,841 s each on 16 vCPUs (AMD EPYC)."]}